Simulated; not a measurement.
{"material": "amorphous SiO₂/largely crystalline HfO₂ with an oxide layer of 75% Be and 25% Ta", "family": "dipole layers between amorphous silica and largely crystalline hafnia", "design": {"dopant": "Be", "codopant": "Ta", "share": 25}, "added_cations_1e14_per_cm2": {"Be": 5.44, "Ta": 1.81}, "method": "Learned potentials made this structure. NEP89 quenched the two films, and PET-MAD relaxed them, and then, with every mass set to 25 u, melted the middle of the stack at 5000 K, held it at 3200 K for 4.5 ps, cooled it to 1400 K in 9 ps and then to 100 K, and relaxed it. r²SCAN at 500 eV (PAW, Γ point, dipole correction) then relaxed it for up to 12 steps, towards 0.12 eV/Å. Atoms tagged 0 stayed where the potentials put them, and those tagged 2 moved as one body. The undoped stacks' and crystalline oxides' values were calculated beforehand in the DFT code, with the same PAW files. A threshold shift is the vacuum step of a blank, which is the same stack with a layer of HfO₂, less this stack's.", "check_against_measurements": "This method missed its check: for six elements, differences between mean shifts were 0.32 V off, where 0.25 was allowed and predicting no change gives 0.44. That supports a large change's direction, and not its size. The other quantities are unchecked. No measured shift was compared for Be.", "limits": "There is no silicon channel, gate metal or fixed charge, and the layer was put at the interface by hand. The potentials have no explicit long-range electrostatics. PET-MAD's energies favour large dipoles more than r²SCAN's do, so it probably exaggerates differences between layers. The slab's free faces can set its gap. The melt's height is fixed by an assumed volume for each oxide, which the added thickness mostly repeats.", "note": "This is one small glass. Its step scatters from glass to glass by 0.6 to 1.2 V, depending on the layer, so only the mean of many is a prediction. A state's shares are as the DFT code divides it among the atoms, and another division would give other shares.", "zero_of_the_shifts": "The blank only adds HfO₂ to HfO₂, which should shift nothing, yet its vacuum step lies 0.26 ± 0.05 V from that of the stack with no layer, for an unknown cause. So the zero of these shifts is unsure by about that much, and those from the blank were mostly more negative than the measured ones.", "threshold_shift_of_all_cells_V": {"mean": 0.172, "standard_error": 0.075, "cells": 128, "mean_from_the_stack_with_no_layer": 0.437}, "r2SCAN": {"vacuum_step_hafnia_less_silica_eV": -1.115, "slab_gap_eV": 3.833, "highest_filled_state_shares": {"O": 0.95, "Si": 0.0, "Hf": 0.05, "Be": 0.0, "Ta": 0.0}, "lowest_empty_state_shares": {"O": 0.33, "Si": 0.0, "Hf": 0.09, "Be": 0.02, "Ta": 0.56}, "threshold_shift_V": -0.273, "largest_force_left_eV_per_angstrom": 0.116, "dopants": {"Be": {"effective_coordination_number": 3.3, "oxygen_bond_angstrom": 1.579, "share_of_its_oxygens_on_Si": 0.24, "share_of_its_oxygens_on_Hf": 0.71}, "Ta": {"effective_coordination_number": 4.81, "oxygen_bond_angstrom": 1.94, "share_of_its_oxygens_on_Si": 0.27, "share_of_its_oxygens_on_Hf": 0.64}}, "Si_O_Si_bridges": 44, "oxygens_on_one_Si": 8, "O_O_bonds": 0}, "structure_from_the_learned_potentials": {"cell_angstrom": [10.5, 10.5, 28.0], "elements": "O O O Si O O Si Si O O O O O O Si O O Si Si O O O Si O O Si Si Si Si O O O Si Si O O O O O O O O O Si O Si O O O O O O Si Si Si O Si O Si O Si O O Si O Si Si O O O O O O O Hf O O O Hf O O O Hf O O O O Hf Hf Hf O Hf Hf Hf O Hf Hf O Hf O Hf Hf O O O Hf Hf O O O O O Hf O O O Hf O O O Hf Hf O Hf O Hf Hf O O O O O O O O O Hf O O O O O O O Be Ta O O O Be Be Ta O Be O O O Be Be O O O O", "tags": "0010101110110011100001100000111101010111100011001100110001111111000011002121222112111212221121211121112122122111121222122221211111122211222212121111111111111111111", "positions_angstrom": [[1.993, 1.491, 8.786], [4.124, 2.274, 7.389], [4.462, 8.194, 15.036], [9.264, 4.665, 5.865], [9.11, 9.121, 10.108], [5.684, 2.677, 5.358], [4.776, 10.228, 9.482], [4.475, 2.517, 10.681], [8.045, 0.956, 10.125], [8.797, 4.752, 7.419], [7.607, 8.104, 11.846], [0.91, 5.524, 9.169], [2.145, 7.383, 7.849], [10.11, 0.345, 8.541], [6.288, 4.95, 10.617], [10.176, 8.42, 12.719], [3.513, 3.383, 9.692], [0.971, 0.713, 7.779], [4.201, 2.12, 5.783], [4.209, 0.537, 5.421], [8.827, 8.846, 5.874], [3.553, 1.797, 11.819], [8.702, 10.359, 9.132], [0.707, 1.694, 6.496], [6.186, 9.282, 5.854], [2.077, 8.446, 6.616], [9.853, 7.606, 6.184], [4.667, 9.713, 6.242], [3.045, 0.238, 11.897], [5.153, 8.165, 12.484], [7.655, 4.906, 11.489], [6.606, 4.612, 9.049], [0.854, 7.152, 8.814], [8.955, 4.005, 11.168], [7.365, 2.613, 7.488], [5.42, 3.712, 11.235], [4.688, 10.034, 7.83], [3.436, 10.02, 10.465], [2.176, 5.625, 11.583], [0.708, 7.504, 10.402], [3.788, 10.144, 13.206], [10.065, 7.369, 7.811], [2.804, 2.816, 5.21], [7.881, 3.848, 8.406], [5.167, 1.292, 9.82], [8.096, 1.274, 11.715], [1.689, 9.894, 7.221], [1.978, 3.761, 7.487], [10.189, 4.987, 11.483], [5.776, 6.479, 10.654], [3.549, 8.567, 5.941], [7.71, 10.076, 7.878], [4.85, 9.064, 13.778], [2.352, 5.352, 13.171], [2.926, 2.761, 8.356], [8.186, 3.61, 5.192], [1.425, 3.113, 6.102], [5.836, 9.108, 10.063], [9.003, 8.896, 11.713], [8.998, 0.0, 12.371], [6.094, 7.968, 11.218], [8.959, 2.625, 12.034], [6.665, 1.261, 12.365], [0.851, 5.84, 10.753], [9.304, 6.249, 5.448], [7.235, 2.443, 5.866], [7.643, 9.903, 6.267], [7.726, 0.898, 5.576], [8.888, 3.502, 9.627], [1.896, 3.822, 13.511], [0.268, 4.088, 5.531], [0.856, 7.983, 5.633], [8.342, 4.834, 22.756], [8.303, 9.701, 17.702], [1.798, 3.081, 22.38], [5.988, 5.675, 14.95], [8.34, 1.334, 22.752], [0.327, 10.082, 20.995], [9.713, 8.331, 21.281], [4.981, 0.963, 19.228], [6.169, 9.983, 14.248], [0.325, 3.083, 20.993], [5.741, 6.798, 18.662], [1.314, 7.554, 16.759], [9.829, 4.518, 19.191], [3.05, 10.089, 20.797], [6.68, 8.366, 19.325], [1.799, 10.082, 22.382], [1.799, 6.58, 22.376], [7.05, 6.581, 22.384], [1.312, 6.293, 14.018], [0.947, 3.246, 18.625], [4.465, 8.334, 21.278], [1.462, 10.346, 19.042], [3.093, 8.334, 22.748], [6.716, 10.306, 19.009], [8.229, 3.562, 18.479], [5.829, 10.231, 17.12], [7.046, 3.081, 22.381], [1.363, 9.23, 14.851], [2.022, 2.62, 15.018], [9.406, 0.858, 17.306], [0.65, 1.333, 22.808], [7.624, 3.696, 16.295], [3.093, 4.831, 22.746], [9.713, 1.332, 21.281], [7.383, 9.48, 15.913], [5.902, 8.335, 22.808], [5.575, 3.081, 20.99], [2.821, 9.653, 17.548], [10.412, 1.273, 19.22], [9.082, 6.238, 15.495], [4.073, 0.791, 17.463], [3.051, 6.583, 20.792], [4.772, 4.982, 19.154], [5.577, 6.583, 20.994], [4.46, 1.331, 21.281], [0.652, 4.834, 22.806], [1.859, 3.493, 16.769], [8.301, 10.082, 20.797], [7.048, 10.082, 22.38], [9.711, 4.832, 21.281], [8.343, 8.332, 22.754], [3.753, 4.381, 17.451], [0.652, 8.329, 22.807], [2.352, 7.12, 18.63], [0.207, 7.428, 15.091], [4.876, 2.725, 17.238], [2.385, 1.637, 18.525], [1.083, 8.366, 19.376], [7.318, 5.436, 18.049], [8.299, 6.582, 20.798], [0.327, 6.581, 20.986], [5.901, 4.832, 22.805], [7.798, 1.603, 18.544], [3.881, 5.67, 13.415], [4.464, 4.832, 21.276], [5.899, 1.331, 22.807], [3.046, 3.077, 20.793], [3.092, 1.333, 22.756], [9.844, 2.89, 17.357], [8.297, 3.085, 20.796], [2.086, 5.066, 18.614], [5.579, 10.083, 20.988], [6.185, 1.034, 13.774], [0.215, 10.214, 13.751], [6.006, 2.181, 14.779], [0.506, 10.194, 17.221], [9.27, 9.164, 15.011], [4.67, 4.989, 14.434], [4.743, 2.581, 15.595], [7.461, 5.616, 16.11], [3.522, 1.412, 15.511], [7.271, 2.306, 15.606], [8.099, 1.001, 15.74], [4.129, 7.957, 19.126], [3.97, 3.954, 15.329], [5.12, 7.084, 15.814], [1.628, 9.208, 16.561], [6.641, 7.482, 16.546], [4.351, 6.304, 17.012], [0.42, 1.337, 14.682], [1.463, 0.147, 12.343]]}, "structure_after_r2SCAN": {"cell_angstrom": [10.5, 10.5, 28.0], "elements": "O O O Si O O Si Si O O O O O O Si O O Si Si O O O Si O O Si Si Si Si O O O Si Si O O O O O O O O O Si O Si O O O O O O Si Si Si O Si O Si O Si O O Si O Si Si O O O O O O O Hf O O O Hf O O O Hf O O O O Hf Hf Hf O Hf Hf Hf O Hf Hf O Hf O Hf Hf O O O Hf Hf O O O O O Hf O O O Hf O O O Hf Hf O Hf O Hf Hf O O O O O O O O O Hf O O O O O O O Be Ta O O O Be Be Ta O Be O O O Be Be O O O O", "tags": "0010101110110011100001100000111101010111100011001100110001111111000011002121222112111212221121211121112122122111121222122221211111122211222212121111111111111111111", "positions_angstrom": [[1.993, 1.491, 8.786], [4.124, 2.274, 7.389], [4.505, 8.181, 15.013], [9.264, 4.665, 5.865], [9.104, 9.107, 10.094], [5.684, 2.677, 5.358], [4.79, 10.214, 9.475], [4.484, 2.498, 10.673], [8.061, 0.954, 10.114], [8.797, 4.752, 7.419], [7.63, 8.083, 11.842], [0.892, 5.521, 9.152], [2.145, 7.383, 7.849], [10.11, 0.345, 8.541], [6.298, 4.928, 10.631], [10.201, 8.404, 12.699], [3.517, 3.37, 9.694], [0.971, 0.713, 7.779], [4.201, 2.12, 5.783], [4.209, 0.537, 5.421], [8.827, 8.846, 5.874], [3.571, 1.764, 11.804], [8.706, 10.352, 9.126], [0.707, 1.694, 6.496], [6.186, 9.282, 5.854], [2.077, 8.446, 6.616], [9.853, 7.606, 6.184], [4.667, 9.713, 6.242], [3.05, 0.209, 11.868], [5.177, 8.152, 12.466], [7.656, 4.855, 11.513], [6.613, 4.599, 9.062], [0.854, 7.152, 8.814], [8.971, 3.986, 11.166], [7.365, 2.613, 7.488], [5.418, 3.696, 11.237], [4.688, 10.034, 7.83], [3.446, 9.995, 10.439], [2.192, 5.606, 11.533], [0.718, 7.5, 10.399], [3.785, 10.109, 13.177], [10.065, 7.369, 7.811], [2.804, 2.816, 5.21], [7.881, 3.848, 8.406], [5.178, 1.279, 9.806], [8.126, 1.26, 11.701], [1.689, 9.894, 7.221], [1.978, 3.761, 7.487], [10.188, 4.99, 11.479], [5.811, 6.464, 10.651], [3.549, 8.567, 5.941], [7.71, 10.076, 7.878], [4.869, 9.057, 13.752], [2.393, 5.331, 13.117], [2.926, 2.761, 8.356], [8.186, 3.61, 5.192], [1.425, 3.113, 6.102], [5.858, 9.099, 10.055], [9.024, 8.881, 11.702], [9.014, -0.017, 12.352], [6.12, 7.955, 11.207], [9.008, 2.599, 12.018], [6.691, 1.258, 12.336], [0.85, 5.832, 10.737], [9.304, 6.249, 5.448], [7.235, 2.443, 5.866], [7.643, 9.903, 6.267], [7.726, 0.898, 5.576], [8.898, 3.504, 9.62], [1.938, 3.802, 13.453], [0.268, 4.088, 5.531], [0.856, 7.983, 5.633], [8.446, 4.838, 22.682], [8.373, 9.696, 17.622], [1.901, 3.085, 22.306], [6.018, 5.668, 14.902], [8.443, 1.338, 22.678], [0.43, 10.086, 20.921], [9.816, 8.335, 21.208], [5.067, 0.958, 19.157], [6.183, 9.986, 14.205], [0.428, 3.087, 20.919], [5.842, 6.808, 18.602], [1.366, 7.543, 16.704], [9.913, 4.507, 19.116], [3.153, 10.093, 20.723], [6.788, 8.366, 19.26], [1.902, 10.086, 22.309], [1.902, 6.584, 22.302], [7.153, 6.585, 22.31], [1.361, 6.266, 13.975], [1.02, 3.243, 18.553], [4.568, 8.338, 21.205], [1.526, 10.347, 18.967], [3.196, 8.338, 22.675], [6.806, 10.312, 18.947], [8.317, 3.553, 18.402], [5.896, 10.218, 17.062], [7.149, 3.085, 22.307], [1.417, 9.214, 14.794], [2.082, 2.615, 14.971], [9.475, 0.852, 17.199], [0.753, 1.336, 22.735], [7.697, 3.685, 16.206], [3.196, 4.835, 22.673], [9.816, 1.336, 21.207], [7.422, 9.456, 15.862], [6.005, 8.339, 22.735], [5.678, 3.084, 20.917], [2.894, 9.632, 17.483], [10.476, 1.267, 19.14], [9.133, 6.237, 15.415], [4.149, 0.777, 17.403], [3.155, 6.587, 20.719], [4.874, 4.977, 19.082], [5.68, 6.587, 20.92], [4.563, 1.335, 21.207], [0.755, 4.838, 22.732], [1.912, 3.492, 16.71], [8.404, 10.086, 20.724], [7.151, 10.086, 22.307], [9.814, 4.836, 21.208], [8.446, 8.336, 22.68], [3.829, 4.378, 17.407], [0.755, 8.333, 22.733], [2.46, 7.121, 18.561], [0.268, 7.415, 15.038], [4.935, 2.714, 17.169], [2.461, 1.627, 18.47], [1.188, 8.361, 19.312], [7.392, 5.416, 17.966], [8.403, 6.586, 20.724], [0.43, 6.585, 20.913], [6.004, 4.836, 22.732], [7.876, 1.598, 18.468], [3.927, 5.647, 13.34], [4.567, 4.836, 21.203], [6.002, 1.335, 22.733], [3.149, 3.081, 20.72], [3.195, 1.337, 22.683], [9.913, 2.876, 17.277], [8.4, 3.089, 20.723], [2.175, 5.06, 18.565], [5.682, 10.087, 20.914], [6.204, 1.025, 13.739], [0.248, 10.206, 13.732], [6.038, 2.187, 14.721], [0.572, 10.171, 17.154], [9.323, 9.164, 14.978], [4.704, 4.984, 14.382], [4.782, 2.584, 15.539], [7.518, 5.598, 16.029], [3.577, 1.409, 15.461], [7.308, 2.305, 15.538], [8.13, 0.997, 15.671], [4.236, 7.968, 19.067], [4.001, 3.954, 15.278], [5.178, 7.069, 15.776], [1.69, 9.182, 16.51], [6.692, 7.466, 16.491], [4.396, 6.303, 16.965], [0.466, 1.316, 14.684], [1.467, 0.135, 12.289]]}, "run_times": ["melt and quench of 2 cells with the learned potential PET-MAD, 64 runs (163 atoms): 3,108 to 7,064 s each on 4 vCPUs (AMD EPYC).", "r²SCAN relaxation, 128 runs (163 atoms): 104 to 1,560 s each on 16 vCPUs (AMD EPYC, Intel Xeon).", "HSE06 single point, 4 runs (163 atoms): 369 to 661 s each on 16 vCPUs (AMD EPYC, Intel Xeon)."]}